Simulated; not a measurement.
{"film": "amorphous In–Ga–Zn oxide (In:Ga:Zn = 2:1:2)", "defect": "an oxygen vacancy", "method": "Plane-wave PAW DFT in VASP 6.6.1, with the potentials In_d, Ga_d_GW, Zn, O and H, at 450 eV, in a periodic amorphous cell of about 72 metal atoms, made self-consistent at the one k-point (¼, ¼, ¼). Each run begins with a rough one in PBEsol, which in a charged cell gives a BRMIX warning, as it starts from neutral atoms. Every run is a single point at a structure that r²SCAN relaxed in our DFT code, in a cell that a learned potential had quenched. A defect's structure is a minimum from a search about one site. It needn't be the lowest there, nor its charge the stable one. The cell has one defect for about 100 O, and a uniform background cancels any charge. Its O are matched to the perfect film's by the least movement, which also names any vacant site, and a distance from the defect is from the nearest of that site and its H. r²SCAN and LAK are meta-GGAs, and HSE06 is a screened hybrid. A quadrupole coupling, as NMR sees it, is C_Q = eQV_zz/h, where V_zz is the largest principal value in size of the electric field gradient at the nucleus, with the atoms at rest and no spin. η is that tensor's asymmetry, from 0 to 1, and near 1 the sign of C_Q means little. Q is 2.85783 for ²H, −25.58 for ¹⁷O, 772 for ¹¹⁵In, 107 for ⁷¹Ga and 122 for ⁶⁷Zn, in mb (Pyykkö, Mol. Phys. 116, 1328, 2018), the last good to 8%. The cores are frozen, so their polarisation is left out. The atoms described are any H, any hydroxyl's O, the nearest metal to any H on metal and, where electrons are trapped, the nearby metal or pair of metals whose spheres gain most s electrons in r²SCAN. Beside an H, those must also match the metals that hold the electrons in our DFT code. If that leaves no O or no metal, the most changed one is added, which is that within 4 Å whose 1s level the defect moves most, up or down. In, Ga and Zn count as bonded to O within 2.65, 2.35 and 2.5 Å, and to H within 2.45, 2.2 and 2.25, and H to O within 1.3.", "film's_making": "The film is modelled by 7 cubic, periodic and stoichiometric cells of 161 atoms, with no surface and no hydrogen of their own. A learned potential cooled each from a melt, at 10 K/ps from 1,900 to 700 K, at no pressure. 1 more of this film's cells was dropped for beginning to crystallise. r²SCAN relaxed the cells to zero pressure, though a cube keeps a shear stress of about 1 GPa, and aged them: it put a vacancy (neutral, and +2) or a proton at each O, or a hydride beside each metal atom, relaxed, undid that and relaxed again, and kept any form that was over 0.04 eV lower with no O–O or metal–metal bond. A wider search can still find lower ones. A sputtered or ALD film isn't made so, and its structure may differ.", "known_errors": "Against PySCF's r²SCAN with all electrons in 11 small molecules, the gradients at In, Ga and Zn were on average 10 to 12% too small with the usual potentials, and 2 to 4% with semicore ones, which free the next s and p shells. With either they were about 4% too small at O, and 3% too large at H. In four cells of amorphous InGaZnO₄, semicore potentials raised In's by 10%, Ga's by 9% and Zn's by 4%. No value here is corrected for that. In five defects' cells with the usual potentials, a cutoff of 600 eV or four k-points moved an element's in r²SCAN by under 1% on average. No larger cell was tried, and no second code has repeated a film.", "lab_check": "Against seven measured couplings of Zn, Ga and O in crystalline oxides and hydroxides, r²SCAN's median miss was 20%, which misses our bar of 15%, LAK's 20% and HSE06's 18%. r²SCAN's were 20 to 26% too small at three Ga, 43% at the one Zn, and up to 17% too large at three O. With semicore potentials, which we tried afterwards, its median miss was 18%. We found none at In or H, or in a film.", "series": "Quadrupole couplings: oxygen vacancies in amorphous In–Ga–Zn oxide (In:Ga:Zn = 2:1:2)", "cell": {"name": "cell 1, site 77", "atoms_with_no_defect": "In28 Ga14 Zn28 O91", "side_Å": 12.74, "film's_density_g/cm³": 6.03}, "charge": "+2", "metals_about_the_vacant_site_in_the_perfect_film": "In3", "atoms_within_4_Å_of_the_defect_or_described_below,_by_their_numbers_in_this_cell,_xyz_in_Å": "the vacant site: 0.00 0.00 0.00; O 151: 1.92 -1.25 -0.92; O 85: -1.34 -1.10 -1.77; In 13: 0.19 -2.38 -0.86; In 7: -1.59 1.22 1.55; In 18: 2.47 0.57 -0.14; O 149: 1.96 0.64 2.05; O 89: 1.65 2.45 -0.49; O 143: -1.01 -0.46 2.88; O 70: -3.05 0.22 0.60; In 3: -1.41 0.77 -2.84; O 150: -1.27 -3.05 0.39; O 82: 0.67 0.89 -3.20; Zn 61: -3.15 -0.86 -1.00; O 152: -1.23 2.70 -2.00; Ga 35: 0.51 3.21 -1.74; In 26: 1.95 -0.75 -3.12; O 97: -0.53 2.25 2.99; Zn 46: 1.45 2.51 2.50; In 14: 0.96 -0.48 3.70", "about_this_form": ["The film doesn't go back once this defect is undone, so its changes include a lasting rearrangement."], "nuclei": [{"nucleus": "¹⁷O of atom 70", "is": "the most changed O within 4 Å", "neighbours_(and_how_many_O_each_metal_has)": "Zn at 1.92 Å (4 O), Zn at 1.94 Å (4 O), In at 2.01 Å (4 O)", "from_the_defect_Å": 3.12, "in_the_perfect_film": "Zn at 1.89 Å (4 O), Zn at 1.94 Å (4 O), In at 2.08 Å (5 O)", "moved_from_there_Å": 0.17, "in_the_perfect_film_in_r²SCAN": {"C_Q_MHz": 4.54, "η": 0.43}, "C_Q_MHz": {"r²SCAN": 6.09, "LAK": 5.64, "HSE06": 6.35}, "η": {"r²SCAN": 0.6, "LAK": 0.6, "HSE06": 0.62}}, {"nucleus": "¹¹⁵In of atom 7", "is": "the most changed metal within 4 Å", "neighbours": "O at 2.01, 2.06, 2.16 and 2.22 Å; nearest metal Zn at 3.02 Å", "from_the_defect_Å": 2.54, "in_the_perfect_film": "O at 2.07, 2.08, 2.12, 2.28 and 2.32 Å; nearest metal Zn at 3.18 Å", "moved_from_there_Å": 0.47, "in_the_perfect_film_in_r²SCAN": {"C_Q_MHz": 249, "η": 0.65}, "C_Q_MHz": {"r²SCAN": 635, "LAK": 623, "HSE06": 675}, "η": {"r²SCAN": 0.59, "LAK": 0.6, "HSE06": 0.61}}], "other_atoms_within_4_Å": {"columns": "the atom (and its neighbours), its distance from the defect in Å, C_Q in MHz in the perfect film in r²SCAN, the same here in r²SCAN, LAK and HSE06, and η here in r²SCAN", "rows": ["O 151 (In4) 2.47 1.22 2.79 2.59 2.94 0.88", "O 85 (In2Zn2) 2.48 -1.60 -1.66 -1.43 -1.90 0.62", "In 13 (5 O, was 6 O) 2.54 -235 -298 -294 -314 0.99", "In 18 (5 O) 2.54 -159 199 199 210 0.20", "O 149 (In2Zn2) 2.91 -2.09 -1.78 -1.58 -2.02 0.06", "O 89 (In2Ga, was In2GaZn) 2.99 2.96 4.41 4.15 4.61 0.74", "O 143 (In3Zn) 3.09 2.04 2.08 1.80 2.28 0.62", "In 3 (5 O) 3.26 191 255 251 270 0.22", "O 150 (In2Ga) 3.33 4.06 2.85 2.60 2.99 0.88", "O 82 (In2Zn) 3.39 -3.00 -3.17 -2.92 -3.40 0.62", "Zn 61 (4 O) 3.42 17.1 13.0 13.2 13.5 0.36", "O 152 (InGaZn) 3.58 4.00 -2.74 -2.56 -2.90 0.88", "Ga 35 (4 O) 3.68 -17.3 -17.5 -17.5 -18.3 0.52", "In 26 (6 O) 3.76 -278 -223 -222 -237 0.76", "O 97 (In2Zn2) 3.78 3.67 4.14 3.91 4.31 0.43", "Zn 46 (4 O) 3.83 25.3 -24.4 -24.6 -25.4 0.58", "In 14 (5 O) 3.85 -259 -283 -280 -297 0.79"]}, "run_times": ["r²SCAN ground state, with core levels and field gradients, in VASP, 2 runs (160 to 161 atoms): 505 to 555 s each on 16 vCPUs (Intel Xeon).", "LAK ground state, with core levels and field gradients, in VASP (160 atoms): 1,001 s on 16 vCPUs (AMD EPYC).", "HSE06 ground state, with core levels and field gradients, in VASP (160 atoms): 2,733 s on 16 vCPUs (Intel Xeon)."]}